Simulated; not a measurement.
{"formula": "V2MoCo9", "space_group": "R3m", "property": "orbital make-up of the electronic states", "method": {"name": "r²SCAN, with Löwdin's projections of the states", "program": "our DFT code", "known_error": "In our tests on 61 crystals, our DFT code and VASP agreed within 0.05 eV on a centre and 1 point on a share nine times in ten, but another choice of orbitals often changes a share by 10 to 60% of itself, and typically moves a centre by 0.1 eV, or by 0.3 for an early metal's d and 0.7 for a metal's p."}, "notes": ["Our DFT code projects the states on free atoms' orbitals, made orthogonal by Löwdin's method, and our own script averages over energy, so counts and shares are approximate.", "A shell's centre is the mean energy of the middle 80% of its filled states, over all its element's atoms, and its marks are the means around their 10% and 90% points. Its count includes its share of the bonds, so a formally empty shell has one too.", "Energies are from the Fermi level, and states are counted down to −12 eV, or −17 for V 3d and Mo 4d. A shell may have gaps between its marks, so its centre is a mean and needn't be a level. Weight in a distant band can pull a mark far out, and the centre too.", "Densities of states are of both spins, and are converged to about 5%, except beside narrow peaks and in dips. Those at the Fermi level are averaged over about 0.1 eV, so beside a steep edge they take in its tail.", "The rest of the states lies in shells that aren't named, such as most elements' outer s, or in no orbital, as between the atoms. Most metals' empty p shells aren't projected on, so their neighbours' counts and shares take in part of that weight.", "The remaining notes are on the crystal's structure and ground state.", "r²SCAN puts the magnetic metals Cr, Fe and Co too low in energy beside many of their compounds, so one that has been made can seem unstable, most of all where that element is among its competing phases.", "r²SCAN can give a metal moments that are too large, or that the real one lacks, and can choose the wrong order."], "values": {"filled_shells": {"V 3d": {"electrons_per_atom": 3.9, "centre_eV": -2.59, "lower_mark_eV": -4.6, "upper_mark_eV": -0.8}, "Mo 4d": {"electrons_per_atom": 5.4, "centre_eV": -3.65, "lower_mark_eV": -5.3, "upper_mark_eV": -1.2}, "Co 3d": {"electrons_per_atom": 7.9, "centre_eV": -2.22, "lower_mark_eV": -4.2, "upper_mark_eV": -0.6}}, "states_at_the_fermi_level_per_eV_per_atom": 0.64, "mean_states_per_eV_per_atom_in_ranges_from_the_fermi_level": {"−1.5 to 0 eV": 1.57, "−0.3 to 0 eV": 0.86, "0 to 0.3 eV": 0.51, "0 to 1.5 eV": 1.21}, "shares_at_the_fermi_level_percent": {"Co 3d": 84, "V 3d": 5, "Mo 4d": 3, "the rest": 8}, "states_at_the_fermi_level_per_eV_per_atom_of_its_element": {"V 3d": 0.21, "Mo 4d": 0.21, "Co 3d": 0.71}}, "structure": {"cell": {"a": 5.007, "c": 18.204}, "sites": [["V", "3a", 0, 0, 0], ["V", "3a", 0, 0, 0.2178], ["Mo", "3a", 0, 0, 0.4376], ["Co", "9b", 0.163, 0.837, 0.7739], ["Co", "9b", 0.1679, 0.8321, 0.5523], ["Co", "9b", 0.1709, 0.8291, 0.3287]], "relaxed_in": "r²SCAN", "starting_structure": "a calculated one from the Materials Project"}, "ground_state": {"method": "r²SCAN", "program": "our DFT code", "energy_above_hull_meV_per_atom": 81, "magnetic_order": "ferrimagnetic"}, "notes_on_the_results": {"notes": ["Within 1.5 eV of the Fermi level the density of states, per eV and atom and averaged over about 0.1 eV, is highest (2.18) at +1.20 eV. Within 1.5 eV of the Fermi level it is lowest (0.44) at +0.30 eV."]}, "run_times": {"this_property": ["Our DFT code, r²SCAN single point with density of states (12 atoms, 9×9×9 k-mesh, 16×16×16 k-mesh for the density of states, spin-polarised): 2.8 min on 16 vCPUs (AMD EPYC)."]}}